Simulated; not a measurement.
{"formula": "Cs2I4O11", "space_group": "P2_1/c", "property": "point defect", "of": {"defect": "Ca on Cs's site", "site": ["Cs", "4e", 0.1247, 0.2459, 0.0606]}, "method": {"name": "HSE06 supercell at one k-point, with the atoms held where r²SCAN left them after a search in PBEsol, and corrected for its size", "program": "VASP 6.6.1, with our DFT code for the band gap and the permittivities, and pydefect 0.10.1 for the correction"}, "notes": ["This Ca has its usual valence at a charge of +1, so at −1 the last electrons may be trapped on the host's atoms beside it. Only the nearest neighbours are listed, so longer bonds may be left out.", "The remaining notes are on the crystal's structure and ground state.", "The gap in r²SCAN is typically 20 to 30% too narrow, by our tests."], "caution": "Some of these results are doubtful; see the notes after them.", "structure": {"cell": {"a": 12.818, "b": 7.474, "c": 16.241, "beta": 121.85}, "sites": [["Cs", "4e", 0.1247, 0.2459, 0.0606], ["Cs", "4e", 0.37, 0.2474, 0.4288], ["I", "4e", 0.009, 0.5166, 0.2343], ["I", "4e", 0.2324, 0.7207, 0.731], ["I", "4e", 0.27, 0.7232, 0.4953], ["I", "4e", 0.4929, 0.037, 0.738], ["O", "4e", 0.0613, 0.7455, 0.7202], ["O", "4e", 0.0776, 0.5317, 0.8936], ["O", "4e", 0.1074, 0.1147, 0.2501], ["O", "4e", 0.1583, 0.6781, 0.6033], ["O", "4e", 0.1635, 0.548, 0.4208], ["O", "4e", 0.2371, 0.5387, 0.2347], ["O", "4e", 0.3286, 0.7066, 0.9201], ["O", "4e", 0.3867, 0.1142, 0.2433], ["O", "4e", 0.3975, 0.0349, 0.6078], ["O", "4e", 0.3979, 0.5791, 0.5774], ["O", "4e", 0.4109, 0.7452, 0.7521]], "relaxed_in": "r²SCAN", "starting_structure": "a measured one from the Crystallography Open Database"}, "values": {"host_band_gap_eV": 4.33, "stable_charges": [1, -1], "transition_levels": [{"charges": "+1/-1", "above_valence_band_eV": 2.7, "below_conduction_band_eV": 1.63}]}, "ground_state": {"method": "r²SCAN", "program": "our DFT code", "energy_above_hull_meV_per_atom": 0, "magnetic_order": "none"}, "notes_on_the_results": {"notes": ["Charges from +1 to −1 were calculated, in a supercell of 136 atoms whose images lie 14.8 Å apart. There, at one mean-value k-point, away from Γ, VASP relaxed 13 defect structures with PBEsol, and then, with r²SCAN, the best at each charge that the defect held. A relaxation stops, often at its first step in the second functional, once it is predicted to gain under 4 meV more in the first or 8 meV in the second, and that gain is counted. One that runs out of steps may have up to 50 meV left. The size correction (after Kumagai and Oba) uses a static permittivity of 9 to 34 by axis. Of two sites it is on the one that is lowest at a charge of +1, by 0.03 eV in PBEsol. Its other charges were started only there, and on another site its levels may differ.", "VASP then ran HSE06 on three of the defect's structures and on the perfect cell, with the atoms held. Those are the states that were stable in r²SCAN or might become so, and the hybrid hasn't tested any other charge. The valence-band top is the perfect cell's highest level, moved by r²SCAN's step from its k-point to the true top, and the gap of 4.3 eV is HSE06's by our DFT code. These values leave out spin–orbit coupling, which narrows the ground state's gap by 0.07 eV.", "As the Fermi level rises through the gap, the defect's charge goes from +1 to −1. (+1/−1) lies 2.70 eV above the valence-band top and 1.63 eV below the conduction-band bottom. It takes more than one electron at once (negative U), and there the charge 0 lies 0.52 eV higher.", "Counting from the valence-band top, the study from r²SCAN's energies, in the same gap, has (+1/−1) at 2.72 eV.", "At a charge of +1, it has 5 O at 2.34 to 2.43 Å, where Cs had 10 O at 3.21 to 3.87 Å (of which 6 O are now 3.83 to 5.07 Å away), and lies 1.5 Å off the site. At a charge of −1, it has 5 O at 2.30 to 2.53 Å, where Cs had 10 O at 3.21 to 3.87 Å (of which 5 O are now 3.76 to 5.03 Å away), and lies 1.2 Å off the site, and one O atom has moved 1.2 Å towards the defect's site.", "HSE06 often makes so wide a gap too narrow, by a few tenths of an eV or, in the widest, by over 2 eV, so levels may lie further from one edge or both than is given, and one just inside the true gap may be missed."], "on_the_method": {"known_error": "Twenty donors' levels were 0.13 eV from measured ones on average, but the eight deeper than 0.1 eV were 0.3 off and the worst 1.2."}}, "run_times": {"this_property": ["Our DFT code, r²SCAN single point (68 atoms, 12 k-points): 31 s on 16 vCPUs (Intel Xeon).", "Our DFT code, HSE06 single point with band energies (68 atoms, 4 k-points, bands at 2 k-points): 6.9 min on 32 vCPUs (Intel Xeon).", "Our DFT code, r²SCAN single point with band energies (68 atoms, 16 k-points, bands at 4 k-points): 35 s on 16 vCPUs (Intel Xeon).", "Our DFT code, r²SCAN DFPT Γ-point phonons, permittivity and Born charges with their ground state (68 atoms, 12 k-points, further k-points of its own for the field's response): 17 min on 16 vCPUs (Intel Xeon).", "pydefect, finite-size charge corrections, 13 runs: 2 to 3 s each on 4 vCPUs (AMD EPYC), summing to 33 s.", "Its runs, timed or not, include those on the perfect crystal, and the semilocal search for the defect's structures."]}}